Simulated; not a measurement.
{"formula": "Sr2Ti3O8", "space_group": "C2/m", "property": "Seebeck coefficient against doping and temperature", "of": {"carriers": "holes"}, "method": {"name": "Boltzmann equation at a constant relaxation time, on HSE06's bands with spin–orbit coupling, as our own script fitted them to its levels and r²SCAN's", "program": "The DFT code and BoltzTraP2 26.3.1", "known_error": "In our only tests with gaps over 1 eV in r²SCAN, on three oxides and TiCoSb, whose gaps reach 2.2 eV, it fell short of all 14 measured coefficients, typically by a third."}, "notes": ["BoltzTraP2 interpolated the bands from 358 k-points that symmetry leaves distinct, and misses further points near the edges by about 1 meV.", "Each mass is that of one parabolic band with as many holes and the same conductivity or Seebeck coefficient.", "The values without an axis are for grains of all orientations side by side. In so low a symmetry the axes are the conductivity's principal ones, which are found anew at each doping and temperature.", "While one sign of carrier conducts, the coefficient depends on how the relaxation time changes with energy, and not on its length. The second set of values has scattering in proportion to the density of states, which in doped crystals missed measurements by more, nearly always falling short, and sometimes had the wrong sign.", "Doping only moves the Fermi level in the static crystal's bands, which is crude at 10²¹ per cm³. Phonon drag and polarons are left out, and whether the crystal can be so doped or so heated isn't calculated.", "The remaining notes are on the crystal's structure and ground state.", "In a wide-gap oxide of Ti, V, Nb, Ta, Mo or W, the gap in r²SCAN is typically 0 to 15% below the measured edge of absorption, by our tests."], "caution": "Some of these results are doubtful; see the notes after them.", "values": {"net_doping_per_cm3": [1e+18, 1e+19, 1e+20, 1e+21], "seebeck_coefficient_microvolt_per_K": {"300 K": [691, 492, 296, 118], "600 K": [782, 584, 386, 198], "900 K": [840, 641, 443, 250]}, "seebeck_coefficient_with_scattering_by_density_of_states_microvolt_per_K": {"300 K": [649, 450, 252, 58], "600 K": [720, 522, 324, 130], "900 K": [776, 578, 380, 186]}, "seebeck_coefficient_by_axis_microvolt_per_K": {"best conducting": {"300 K": [683, 485, 288, 107], "600 K": [767, 569, 371, 181], "900 K": [819, 620, 422, 228]}, "second": {"300 K": [691, 493, 296, 118], "600 K": [783, 585, 387, 199], "900 K": [849, 651, 453, 261]}, "third": {"300 K": [763, 565, 369, 187], "600 K": [856, 658, 460, 263], "900 K": [890, 692, 493, 295]}}, "conductivity_over_relaxation_time_1e18_per_ohm_m_s": {"300 K": [0.011, 0.11, 1.1, 9.6], "600 K": [0.0074, 0.074, 0.73, 6.5], "900 K": [0.0052, 0.052, 0.51, 4.7]}, "conductivity_over_relaxation_time_by_axis_1e18_per_ohm_m_s": {"best conducting": {"300 K": [0.02, 0.2, 2.0, 17], "600 K": [0.012, 0.12, 1.2, 10], "900 K": [0.008, 0.08, 0.79, 7.1]}, "second": {"300 K": [0.011, 0.11, 1.1, 9.6], "600 K": [0.0073, 0.073, 0.72, 6.4], "900 K": [0.0052, 0.052, 0.52, 4.8]}, "third": {"300 K": [0.002, 0.02, 0.2, 2.6], "600 K": [0.0024, 0.024, 0.25, 2.5], "900 K": [0.0023, 0.023, 0.23, 2.3]}}, "fermi_level_below_the_valence_band_top_eV": {"300 K": [-0.15, -0.09, -0.03, 0.05], "600 K": [-0.36, -0.24, -0.12, 0.01], "900 K": [-0.6, -0.43, -0.25, -0.06]}, "conductivity_mass_in_electron_masses": {"300 K": [2.6, 2.6, 2.6, 2.9], "600 K": [3.8, 3.8, 3.9, 4.4], "900 K": [5.5, 5.5, 5.5, 5.9]}, "seebeck_mass_in_electron_masses": {"300 K": [4.6, 4.6, 4.6, 4.4], "600 K": [4.7, 4.7, 4.7, 4.7], "900 K": [4.9, 4.9, 4.9, 4.9]}, "highest_power_factor_over_relaxation_time_1e10_W_per_m_K2_s": {"300 K": 14, "600 K": 25, "900 K": 30}, "doping_at_that_power_factor_per_cm3": {"300 K": 5e+20, "600 K": 1e+21, "900 K": 1e+21}, "seebeck_coefficient_at_that_power_factor_microvolt_per_K": {"300 K": 160, "600 K": 198, "900 K": 250}, "gap_of_these_bands_eV": 4.49}, "structure": {"cell": {"a": 11.724, "b": 6.137, "c": 5.12, "beta": 110.07}, "sites": [["Sr", "4i", 0.2758, 0, 0.832], ["Ti", "2a", 0, 0, 0], ["Ti", "4h", 0, 0.2652, 0.5], ["O", "4i", 0.0947, 0, 0.3994], ["O", "4i", 0.3988, 0, 0.5316], ["O", "8j", 0.0961, 0.2176, 0.8861]], "relaxed_in": "r²SCAN", "starting_structure": "a calculated one, made by putting other elements into a structure from the Materials Project or the Crystallography Open Database and relaxing it with the learned potential PET-OMat"}, "ground_state": {"method": "r²SCAN", "program": "dft", "energy_above_hull_meV_per_atom": 46, "magnetic_order": "none"}, "notes_on_the_results": {"notes": ["The bands are r²SCAN's, corrected by a fit to HSE06's own levels at 42 k-points. Near the edges the fit misses a point that is left out of it by about 6 meV, on average.", "The bands have a gap of 4.49 eV, against a gap of 3.25 eV in r²SCAN with spin–orbit coupling.", "Within 0.3 eV of their top, the valence bands have maxima at the zone-boundary point k = (0.5, 0.5, −0.5) (one valley), at a point near k = (0, 0.64, 0) (2 valleys, 0.05 eV lower), at a point near k = (0.94, 0, −0.21) (2 valleys, 0.10 eV lower), at a point near k = (0, 0.33, 0) (2 valleys, 0.18 eV lower) and further off at other points. Here k is in the reciprocal axes of the conventional cell. Valleys with a barrier of under 15 meV between them count as one.", "The highest power factor is sought among the dopings of 10¹⁷ to 10²¹ per cm³ that give the coefficient the carriers' own sign, and leave the Fermi level within 0.5 eV of the gap. At 600 and 900 K it is still rising at one of those limits."]}, "run_times": {"this_property": ["r²SCAN+SOC single point with band energies, 8 runs (13 atoms, 60 k-points): from 9 s (bands at 12 k-points) to 27 s (bands at 94 k-points) on 16 vCPUs (AMD EPYC), summing to 2.5 min.", "Gaussian-process model of a hybrid's correction to the bands, 3 runs: 2 to 3 s each on 4 vCPUs, summing to 8 s.", "HSE06+SOC single point with band energies, 2 runs (13 atoms, 30 k-points, light settings): 61 s (bands at 12 k-points) and 72 s (bands at 18 k-points) on 16 vCPUs (AMD EPYC).", "BoltzTraP2, band interpolation and Boltzmann transport (13 atoms, 15 bands, 358 irreducible k-points): 8 s on 4 vCPUs (Intel Xeon).", "BoltzTraP2, band interpolation and search for valleys (13 atoms, 15 bands, 358 irreducible k-points): 3 s on 4 vCPUs (Intel Xeon).", "Together these used 76 vCPU-minutes."]}}